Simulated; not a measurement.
{"formula": "La3N2S", "space_group": "P-3m1", "property": "relaxed structure and formation energy", "method": {"name": "r²SCAN", "program": "dft", "known_error": "On compounds other than oxides and halides in our tests, it missed measured formation enthalpies by 0.06 eV per atom and volumes by 1.6% on average. Its competing phases and elements may have used any of our builds. Put on one zero, their energies agreed within 0.13 meV per atom in nine of ten, but about one magnetic run in fifty ended in another state."}, "notes": ["A learned potential took the relaxation's first steps, and DFT finished it. No distortion of lower symmetry was looked for, except any that an order of spins or orbitals brings, so the crystal may be unstable against one.", "The hull is built from a list of measured and predicted phases of these elements, in the same method. Most of those were relaxed by a learned potential and then loosely by DFT, which in a few left the potential's cell as it was.", "The states at the Fermi level are averaged over about 0.1 eV.", "A label such as La1 counts that element's sites, in the structure's order.", "The formation energy is relative to double hcp La, N₂ molecules and orthorhombic S₈.", "Our list of phases has no other structure of this formula, so none was compared."], "structure": {"cell": {"a": 3.833, "c": 9.785}, "sites": [["La", "1a", 0, 0, 0], ["La", "2d", "1/3", "2/3", 0.2975], ["N", "2d", "1/3", "2/3", 0.8374], ["S", "1b", 0, 0, 0.5]], "relaxed_in": "r²SCAN", "before_relaxation": {"source": "a calculated one from the Open Quantum Materials Database", "space_group": "P-3m1", "cell": {"a": 3.815, "c": 9.753}, "sites": [["La", "1a", 0, 0, 0], ["La", "2d", "1/3", "2/3", 0.2976], ["N", "2d", "1/3", "2/3", 0.8383], ["S", "1b", 0, 0, 0.5]]}}, "values": {"formation_energy_eV_per_atom": -1.852, "energy_above_hull_meV_per_atom": 0, "cohesive_energy_eV_per_atom": 5.91, "band_gap_eV": 0.0, "states_at_fermi_level_per_eV_per_atom": 0.22, "unenhanced_sommerfeld_coefficient_mJ_per_K2_per_mol_of_atoms": 0.52, "density_g_per_cm3": 6.36, "volume_Å3_per_atom": 20.75, "magnetic_order": "none", "dimensions_of_bonding": 3, "is_polar": false, "nearest_neighbours_Å": {"La–N": 2.58, "La–S": 2.97}, "neighbours": {"La1": "6 N at 2.73 Å and 12 La (6 at 3.66 and 6 at 3.83 Å) [LaN₆ octahedron]", "La2": "3 N at 2.58 Å, 3 S at 2.97 Å and 9 La (3 at 3.66 and 6 at 3.83 Å) [LaN₃S₃ octahedron, angles 80 to 96°]", "N": "6 La (3 at 2.58 and 3 at 2.73 Å)", "S": "6 La at 2.97 Å"}, "lowest_mixture_of_other_formulas": [{"formula": "La4N3S", "space_group": "R-3m", "share_of_atoms": 0.889, "formation_energy_eV_per_atom": -1.776, "structure_is_by_analogy": true}, {"formula": "LaS", "space_group": "Fm-3m", "share_of_atoms": 0.111, "formation_energy_eV_per_atom": -2.435, "structure_is_from": "the Materials Project"}], "energy_above_that_mixture_meV_per_atom": -3}, "notes_on_the_results": {"notes": ["Through its 6 N, La1 shares edges with 12 La, and corners with 6 La (La–N–La 175°). Through its 3 N and 3 S, La2 shares edges with 12 La, and corners with 6 La (La–N/S–La 175 to 180°).", "The relaxed crystal is itself among the listed phases, one from OQMD.", "No lower state came from starting with parallel spins."]}, "run_times": {"relaxation_and_ground_state": ["The learned potential PET-MAD, first guess at the structure, which DFT may not use (6 atoms): 10 s on 4 vCPUs (Intel Xeon).", "r²SCAN single point, 5 runs (6 atoms): from 7 s (243 k-points, light settings) to 15 s (845 k-points) on 4 vCPUs (AMD EPYC), summing to 52 s.", "r²SCAN relaxation (6 atoms, 400 k-points, 6 steps): 18 s on 4 vCPUs (AMD EPYC).", "r²SCAN single point with band energies (6 atoms, 400 k-points, bands at 235 k-points): 15 s on 4 vCPUs (AMD EPYC).", "Together these used 6.3 vCPU-minutes."]}}